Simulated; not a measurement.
{"formula": "AgGaSnSe4", "space_group": "I-4", "property": "lattice thermal conductivity", "of": {"temperature_K": 600}, "method": {"name": "the phonons' Boltzmann equation with three-phonon, four-phonon and isotope scattering, and wave-like tunnelling between branches, on forces from r²SCAN+rVV10", "program": "The DFT code, phono3py 4.13 and FourPhonon 1.3, with our own scripts for the force constants", "known_error": "In our test of r²SCAN near 300 K on 7 crystals with such strongly damped phonons, it was typically a factor of 1.4 from the measured value, and mostly too low."}, "notes": ["The crystal is taken as perfectly ordered, and any mixing of its elements on one kind of site, as in a solid solution, would usually lower the conductivity, and greatly if their masses differ widely.", "The conductivity is a mean over directions, for the perfect lattice as it is at 0 K, whether or not that survives to this temperature.", "The force constants were fitted to the forces in 206 randomly displaced supercells, with Born charges found by perturbation theory with r²SCAN.", "The strongest bonds set the cubic forces' share, which says little of a loosely held atom.", "The carriers' medians are weighted by the heat that each mode carries, and that of the free path needn't be the product of the other two. These medians follow whichever modes still carry the heat, so more scattering can raise them.", "Branches are counted from the lowest at each wavevector.", "The phonons' mesh has 1,694 wavevectors, and a listed mode's share of the heat is that of all its equivalent wavevectors together. The modes nearest Γ also stand for the longer waves that the mesh misses, so their shares, and those of the lowest frequencies, depend on the mesh. The four-phonon rates are sampled at random, so the lifetime and share of a mode that is scattered mostly that way can be far off.", "Tunnelling between branches is in the conductivity, and is left out of the shares of the heat and of the medians.", "Wavevectors q are in the reciprocal axes of the conventional cell.", "The values leave out spin–orbit coupling.", "The remaining notes are on the crystal's structure and ground state.", "r²SCAN+rVV10 puts Cu's and Ag's filled d levels too high, so such a compound's gap is typically 0.6 to 1.1 eV too narrow, and can close."], "caution": "Some of these results are doubtful; see the notes after them.", "values": {"conductivity_W_per_m_K": 0.93, "conductivity_by_axis_W_per_m_K": {"a": 0.91, "b": 0.91, "c": 0.97}, "isotopically_pure_conductivity_W_per_m_K": 0.93, "conductivity_in_100_nm_grains_W_per_m_K": 0.69, "conductivity_by_axis_within_one_100_nm_grain_W_per_m_K": {"a": 0.67, "b": 0.67, "c": 0.75}, "frequency_below_which_heat_is_carried_in_100_nm_grains_cm-1": {"50%": 28, "90%": 64}, "percent_of_heat_by_the_lowest_three_branches_in_100_nm_grains": 83, "lattice_thermal_diffusivity_mm2_per_s": 0.61, "isochoric_heat_capacity_MJ_per_m3_K": 1.53, "heat_carriers": {"median_free_path_nm": 29, "median_speed_km_per_s": 1.6, "median_lifetime_ps": 16, "percent_of_heat_capacity_that_carries_half_the_heat": 0.56}, "frequency_below_which_heat_is_carried_cm-1": {"50%": 23, "90%": 55}, "percent_of_heat_by_frequency_cm-1": {"0 to 10": 9, "10 to 20": 29, "20 to 30": 30, "30 to 40": 16, "40 to 50": 4, "50 to 60": 3, "60 to 70": 3, "over 70": 5}, "percent_of_heat_by_branch": {"1": 39, "2": 26, "3": 22, "4": 2, "5": 2, "6": 4, "7 to 21": 5}, "modes_that_carry_the_most_heat": [{"branch": 1, "at": "q = (1/11, 0, 0)", "equivalent_wavevectors": 4, "frequency_cm-1": 9, "speed_km_per_s": 1.7, "lifetime_ps": 120, "percent_of_heat": 4.2}, {"branch": 3, "at": "q = (1/11, 0, 0)", "equivalent_wavevectors": 4, "frequency_cm-1": 15, "speed_km_per_s": 2.9, "lifetime_ps": 39, "percent_of_heat": 4.0}, {"branch": 3, "at": "q = (1/11, 0, 1/7)", "equivalent_wavevectors": 8, "frequency_cm-1": 23, "speed_km_per_s": 3.2, "lifetime_ps": 16, "percent_of_heat": 3.3}, {"branch": 3, "at": "q = (0, 0, 1/7)", "equivalent_wavevectors": 2, "frequency_cm-1": 14, "speed_km_per_s": 3.1, "lifetime_ps": 71, "percent_of_heat": 3.3}, {"branch": 1, "at": "q = (1/11, 0, 1/7)", "equivalent_wavevectors": 8, "frequency_cm-1": 9, "speed_km_per_s": 1.3, "lifetime_ps": 88, "percent_of_heat": 3.1}, {"branch": 1, "at": "q = (1/11, 1/11, 1/7)", "equivalent_wavevectors": 8, "frequency_cm-1": 12, "speed_km_per_s": 1.8, "lifetime_ps": 51, "percent_of_heat": 2.9}, {"branch": 2, "at": "q = (1/11, 0, 1/7)", "equivalent_wavevectors": 8, "frequency_cm-1": 14, "speed_km_per_s": 2.0, "lifetime_ps": 34, "percent_of_heat": 2.7}, {"branch": 2, "at": "q = (1/11, 0, 0)", "equivalent_wavevectors": 4, "frequency_cm-1": 11, "speed_km_per_s": 2.0, "lifetime_ps": 46, "percent_of_heat": 2.4}], "heat_capacity_weighted_anharmonic_linewidth_percent_of_frequency": 5.1, "that_linewidth_without_four_phonon_scattering_percent": 2.8, "cubic_forces_at_classical_thermal_displacements_percent_of_harmonic": 28, "four_phonon_percent_of_heat_carrying_phonons_scattering": 32, "tunnelling_percent_of_conductivity": 11}, "structure": {"cell": {"a": 5.878, "c": 10.817}, "sites": [["Ag", "2a", 0, 0, 0], ["Ga", "2c", 0, 0.5, 0.25], ["Sn", "2b", 0, 0, 0.5], ["Se", "8g", 0.2379, 0.2498, 0.6432]], "relaxed_in": "r²SCAN+rVV10", "starting_structure": "a calculated one from the Materials Project"}, "ground_state": {"method": "r²SCAN+rVV10", "program": "dft", "energy_above_hull_meV_per_atom": 11, "magnetic_order": "none"}, "notes_on_the_results": {"notes": ["The conductivity would be 51% higher without four-phonon scattering, and unchanged in the relaxation-time approximation.", "Our own correction for the longest sound waves, which phono3py's mesh samples poorly, gives 12% of the conductivity.", "The grains' walls are taken to scatter every phonon. The conductivity in grains includes 0.10 W/(m K) of tunnelling, which was calculated again with the walls' scattering added to the modes' widths. The values by axis within one grain include tunnelling.", "Tunnelling isn't calculated again for the mean values without four-phonon scattering and with one isotope of each element, but is held at 0.10 W/(m K).", "By the fitted force constants, the lowest optical mode at Γ is 46 cm⁻¹, moving the atoms mostly perpendicular to c, with 46% of its kinetic energy on Ag and 44% on Se; and the lowest mode of the waves that double the cell, at q = (1/2, 0, 1/2), is 33 cm⁻¹, with 47% of its kinetic energy on Se, 23% on Ag, 18% on Sn and 12% on Ga. Under 40 cm⁻¹ the fit can be off by tens of cm⁻¹, and can hide a weak instability. A mode can be low because its atoms are heavy, so these shares needn't show which atom is held most loosely.", "At 600 K its phonons are strongly damped. Heat then also shifts their frequencies, which is left out, and can change the value by a third or more.", "A separate calculation of its harmonic spectrum, by frozen waves, found no imaginary mode at its own wavevectors."]}, "run_times": {"this_property": ["Drawing of randomly displaced supercells: 2 s on 4 vCPUs (AMD EPYC).", "r²SCAN+rVV10 single point, 154 runs: from 5 s (28 atoms, 9 k-points) to 26 s (35 atoms, 16 k-points) on 16 vCPUs, summing to 29 min.", "r²SCAN+rVV10 single point, 56 runs: from 13 s (21 atoms, 12 k-points) to 61 s (28 atoms, 2×2×2 k-mesh) on 4 vCPUs (AMD EPYC), summing to 21 min.", "r²SCAN DFPT permittivity and Born charges with their ground state (7 atoms, 128 k-points, 432-point k-mesh for the density and further k-points of its own for the field's response): 45 s on 16 vCPUs (AMD EPYC).", "phono3py and FourPhonon, phonon Boltzmann transport with three-phonon scattering and randomly sampled four-phonon processes, after a fit of force constants to given forces (7 atoms, 1,694 three-phonon q-points): 5.8 min on 16 vCPUs (AMD EPYC).", "Together these used 11 vCPU-hours."]}}